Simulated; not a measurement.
{"formula": "Cs2CaVCl6", "space_group": "Fm-3m", "property": "orbital make-up of the electronic states", "method": {"name": "r²SCAN+U+rVV10 (U = 1 eV on V), with Löwdin's projections of the states", "program": "our DFT code", "known_error": "In our tests on eleven compounds of Cr to Ni, VASP's U, which acts on other orbitals than our DFT code's, gave the d states 1 to 9 points more of the valence edge, in one made the lowest empty state another band's, and moved the d states' centre up by up to 0.4 eV and the anion's p down by up to 0.6 in the five where those were compared, while another choice of orbitals often changes a share by 10 to 60% of itself."}, "notes": ["Our DFT code projects the states on free atoms' orbitals, made orthogonal by Löwdin's method, and our own script averages over energy, so counts and shares are approximate.", "A shell's centre is the mean energy of the middle 80% of its filled states, over all its element's atoms, and its marks are the means around their 10% and 90% points. Its count includes its share of the bonds, so a formally empty shell has one too.", "Energies are from the valence-band top, and states are counted down to −17 eV. A shell may have gaps between its marks, so its centre is a mean and needn't be a level. Weight in a distant band can pull a mark far out, and the centre too.", "The U lowers the filled states of the shell that it acts on and raises the empty ones, so these figures depend on its size.", "The shares of the highest filled and the lowest empty state are means over any states that are degenerate with them. Those within 0.3 eV can differ, since a flatter band nearby can outweigh that state.", "The rest of the states lies in shells that aren't named, such as most elements' outer s, or in no orbital, as between the atoms. Most metals' empty p shells aren't projected on, so their neighbours' counts and shares take in part of that weight.", "The empty d shell of Ca is projected on for the shares, and not for the counts.", "The empty d shell of Cs isn't projected on, so the other atoms' shares take in part of that weight.", "The d shell of Ca is wide enough to take in part of the neighbours' states, so its weight in the filled states can be too high.", "These states are calculated without spin–orbit coupling, which would split Cs 5p.", "The remaining notes are on the crystal's structure and ground state.", "In our tests on five chlorides and bromides, the gap in r²SCAN with a U was up to 1.5 eV too narrow.", "r²SCAN+U+rVV10 can choose the wrong magnetic order, or give one to a crystal that really has none."], "structure": {"cell": {"a": 10.377}, "sites": [["Cs", "8c", 0.25, 0.25, 0.25], ["Ca", "4a", 0, 0, 0], ["V", "4b", 0.5, 0.5, 0.5], ["Cl", "24e", 0.2592, 0, 0]], "relaxed_in": "r²SCAN+U+rVV10 (U = 1 eV on V)", "starting_structure": "a calculated one from the Alexandria database"}, "values": {"filled_shells": {"Cs 5p": {"electrons_per_atom": 6.0, "centre_eV": -7.84, "lower_mark_eV": -7.9, "upper_mark_eV": -7.5}, "V 3d": {"electrons_per_atom": 3.6, "centre_eV": -0.95, "lower_mark_eV": -4.0, "upper_mark_eV": -0.1}, "Cl 3p": {"electrons_per_atom": 5.7, "centre_eV": -3.31, "lower_mark_eV": -4.5, "upper_mark_eV": -2.4}}, "shares_within_0.3_eV_of_the_valence_band_top_percent": {"V 3d": 86, "Cl 3p": 12, "Ca 3d": 1, "the rest": 1}, "shares_within_0.3_eV_of_the_conduction_band_bottom_percent": {"V 3d": 78, "Cl 3p": 8, "Ca 3d": 5, "the rest": 9}, "shares_of_the_highest_filled_state_percent": {"V 3d": 84, "Cl 3p": 16, "the rest": 1}, "shares_of_the_lowest_empty_state_percent": {"V 3d": 79, "Cl 3p": 5, "Ca 3d": 3, "the rest": 13}}, "ground_state": {"method": "r²SCAN+U+rVV10", "program": "our DFT code", "energy_above_hull_meV_per_atom": 14, "magnetic_order": "antiferromagnetic"}, "notes_on_the_results": {"notes": ["The highest energy at which Cs 5p holds most of the states is −7.73 eV, and the next band begins 2.15 eV above that.", "The remaining notes are on the crystal's structure and ground state.", "The spins lie 7.3 Å or more apart and hardly couple, so they would be paramagnetic at all but the lowest temperatures."]}, "run_times": {"this_property": ["Our DFT code, r²SCAN+U+rVV10 single point with density of states, 2 runs (20 atoms, 48 k-points, 384-point k-mesh for the density of states, spin-polarised): 95 s to 2.2 min each on 16 vCPUs (Intel Xeon).", "Of these, the runs added for the analysis of the shells (methods run: r²SCAN+U+rVV10) used 35 vCPU-minutes.", "Of these, the runs added for the analysis of the band edges (methods run: r²SCAN+U+rVV10) used 25 vCPU-minutes.", "A calculation may also rest on runs that weren't added for it."]}}